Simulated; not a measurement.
{"formula": "CrS2", "space_group": "P6_3/mmc", "property": "electric field gradients and quadrupole couplings", "method": {"name": "r²SCAN+rVV10", "program": "dft", "known_error": "In our tests on 74 crystals, none a known magnet or with a U, 83 quadrupole couplings lay typically 10% from the measured ones, but small ones can be far off, and in four salts with nearly degenerate d orbitals Fe's Mössbauer splittings were mostly 1.6 to 3 times too large."}, "notes": ["The gradients are for atoms at rest. Vzz is the tensor's principal value of largest size. A coupling is the size of eQVzz/h, for the isotope's tabulated quadrupole moment Q (Stone, IAEA, INDC(NDS)-0833, 2021).", "The gradients are those of the magnetic state, whose order, uneven filling of the orbitals or slight distortion can give a site a gradient or an asymmetry that the structure's symmetry forbids. Where it makes a site's atoms differ, the largest is given. An NQR line leaves out the hyperfine field of that order, which would split it.", "The remaining notes are on the crystal's structure and ground state.", "Without a U, the gap in r²SCAN+rVV10 of a compound with moments on an open d shell can be several times too narrow.", "r²SCAN+rVV10 can choose the wrong magnetic order, or give one to a crystal that really has none."], "caution": "The crystal's structure or ground state is in some doubt; see the notes after the results.", "values": {"sites": {"Cr": {"Vzz_1e21_V_per_m2": -5.02, "asymmetry": 0.74, "isotope": "53Cr", "quadrupole_coupling_size_MHz": 18.2, "highest_NQR_line_MHz": 9.89}, "S": {"Vzz_1e21_V_per_m2": -6.18, "asymmetry": 0.07, "Vzz_axis": "along c", "isotope": "33S", "quadrupole_coupling_size_MHz": 10.4, "highest_NQR_line_MHz": 5.19}}}, "structure": {"cell": {"a": 3.108, "c": 12.151}, "sites": [["Cr", "2c", "1/3", "2/3", 0.25], ["S", "4f", "1/3", "2/3", 0.6304]], "relaxed_in": "r²SCAN+rVV10", "starting_structure": "a guess, made by putting other elements into a known structure and scaling its cell"}, "ground_state": {"method": "r²SCAN+rVV10", "program": "dft", "energy_above_hull_meV_per_atom": 177, "magnetic_order": "antiferromagnetic"}, "notes_on_the_results": {"notes": ["Among the atoms of S, Vzz lies along 4 different directions.", "By Löwdin's projections, S's p orbital along the axis of Vzz holds 1.56 electrons, and the two across it 1.40 each on average. These counts move charge from anions to cations, so they compare only between sites with like neighbours, and to about 0.03 electron. In our tests an imbalance of under 0.2 electron followed the gradient poorly.", "The remaining notes are on the crystal's structure and ground state.", "Another structure of this formula, one from the Materials Project in space group P-3m1, lies 56 meV per atom below the crystal.", "A non-collinear magnetic order, of which none was calculated, is likely to be lower.", "In its magnetic order, a distortion strains the crystal by up to 0.4%, which is averaged out in the structure that is given."]}, "run_times": {"this_property": ["r²SCAN+rVV10 single point with electric field gradients (24 atoms, 108 k-points, spin-polarised): 50 s on 16 vCPUs (Intel Xeon).", "r²SCAN+rVV10 single point (24 atoms, 108 k-points, spin-polarised): 58 s on 16 vCPUs (Intel Xeon).", "Together these used 29 vCPU-minutes."]}}